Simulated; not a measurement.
{"formula": "Pr2O3", "space_group": "Ia-3", "property": "electronic permittivity and Born charges", "method": {"name": "HSE06 perturbation theory, with the ions held, on the structure from r²SCAN", "program": "our DFT code", "known_error": "In our tests of HSE06 on 19 crystals without moments, the electronic permittivity was typically 2% from the measured one, and at worst 35% too low, but no tested crystal had 4f in the core."}, "notes": ["The indices and the reflectance, at normal incidence, hold well below the gap and above the vibrations, and the polarisability is by Clausius and Mossotti's relation.", "Tensors have x along a and y in the plane of a and b, and a Born tensor is that of the atom at its site's listed position, with a row for each direction of the field. An element's sites are numbered in the structure's order.", "The structure's stability wasn't tested in HSE06.", "The remaining notes are on the crystal's structure and ground state.", "Pr is calculated as trivalent, with its 4f electrons held in the core, so their moment and levels are left out. Its PAW file is pslibrary's, regenerated with an added f projector that was set by agreement with VASP.", "Pr's filled 4f level can really lie above the anions' bands, and narrow the gap greatly.", "The gap in r²SCAN is usually too narrow, unless a real 4f level lies inside it."], "structure": {"cell": {"a": 11.264}, "sites": [["Pr", "8a", 0, 0, 0], ["Pr", "24d", 0.2804, 0, 0.25], ["O", "48e", 0.1007, 0.1406, 0.6284]], "relaxed_in": "r²SCAN", "starting_structure": "a calculated one from the Materials Project"}, "values": {"electronic_permittivity": 3.74, "refractive_index": 1.93, "principal_refractive_indices": [1.934, 1.934, 1.934], "birefringence": 0.0, "reflectance_below_the_gap": 0.101, "electronic_polarisability_Å3_per_formula_unit": 10.2, "electronic_permittivity_tensor": [[3.74, 0, 0], [0, 3.74, 0], [0, 0, 3.74]], "born_charges_e": [{"site": "Pr1", "mean": 3.98, "tensor": [[3.98, -0.55, -0.51], [-0.51, 3.98, -0.55], [-0.55, -0.51, 3.98]]}, {"site": "Pr2", "mean": 3.79, "tensor": [[3.61, 0, 0], [0, 3.72, 0.35], [0, 0.4, 4.06]]}, {"site": "O", "mean": -2.56, "tensor": [[-2.48, -0.01, 0.26], [0.03, -2.39, -0.26], [0.23, -0.17, -2.82]]}]}, "ground_state": {"method": "r²SCAN", "program": "our DFT code", "energy_above_hull_meV_per_atom": 0, "magnetic_order_without_4f_moments": "none"}, "run_times": {"this_property": ["Our DFT code, HSE06 single point (40 atoms, 2×2×2 k-mesh): 2.2 min on 16 vCPUs (AMD EPYC).", "Our DFT code, HSE06 DFPT permittivity and Born charges with their ground state (40 atoms, 2×2×2 k-mesh): 5.3 min on 32 vCPUs (AMD EPYC).", "Together these used 3.4 vCPU-hours."]}}